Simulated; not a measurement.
{"formula": "NbI3", "space_group": "C2/m", "property": "infrared spectrum", "method": {"name": "r²SCAN+rVV10, from the harmonic vibrations at Γ and the Born charges, with those charges from Berry phases, and with the electronic permittivity in HSE06", "program": "dft", "known_error": "In our tests of r²SCAN on 200 measured infrared and Raman lines of 41 crystals, half of the frequencies were within 1.6% and nine in ten within 7%, soft ones worst, but no intensity was compared with a measurement; none of those tests was on a magnet."}, "notes": ["In our tests HSE06's electronic permittivity was 5% below the measured one in MnO, and 7 to 25% below PBEsol+U's in four oxides.", "By symmetry, the optical modes are 5Ag + 4Bg, seen in Raman spectra alone; and 5Au + 7Bu, seen in infrared spectra alone.", "Only a few kinds of bond are examined in naming a mode's motion, so it may also stretch others.", "The magnetic order has less symmetry than the atoms, and the modes are averaged over its domains, so any splitting that it causes is left out.", "The lines are at their harmonic, transverse frequencies, and a negative one is imaginary. Stability away from Γ wasn't calculated. Intensities are areas, averaged over directions and for a mole of the formula as it's written. A relative one has the largest as 100, and is null where symmetry forbids the line. Brackets give the direction of the field that is absorbed. Only the main shares of the kinetic energy are given.", "The values leave out spin–orbit coupling.", "The remaining notes are on the crystal's structure and ground state.", "Without a U, the gap in r²SCAN+rVV10 of a compound with moments on an open d shell can be several times too narrow.", "r²SCAN+rVV10 can choose the wrong magnetic order, or give one to a crystal that really has none."], "caution": "Some of these results are doubtful; see the notes after them.", "values": {"infrared_active_lines": 12, "strongest_line_cm-1": null, "as_calculated_for_the_unstable_structure": {"strongest_line_cm-1": 161, "its_intensity_km_per_mol": 151, "total_intensity_km_per_mol": 362, "highest_polar_longitudinal_frequency_cm-1": 212, "lines": [{"frequency_cm-1": -99, "symmetry": "Bu (⊥ b)", "relative_intensity": 0, "raman_active": false, "kinetic_energy": "Nb 77%, I 23%"}, {"frequency_cm-1": 41, "symmetry": "Bg", "relative_intensity": null, "raman_active": true, "kinetic_energy": "I 100%"}, {"frequency_cm-1": 61, "symmetry": "Bg", "relative_intensity": null, "raman_active": true, "kinetic_energy": "I 100%"}, {"frequency_cm-1": 61, "symmetry": "Ag", "relative_intensity": null, "raman_active": true, "kinetic_energy": "I 100%"}, {"frequency_cm-1": 63, "symmetry": "Bu (⊥ b)", "relative_intensity": 1, "raman_active": false, "kinetic_energy": "I 88%"}, {"frequency_cm-1": 64, "symmetry": "Au (∥ b)", "relative_intensity": 0, "raman_active": false, "kinetic_energy": "I 88%"}, {"frequency_cm-1": 65, "symmetry": "Au (∥ b)", "relative_intensity": 0, "raman_active": false, "kinetic_energy": "I 98%"}, {"frequency_cm-1": 78, "symmetry": "Au (∥ b)", "relative_intensity": 0, "raman_active": false, "kinetic_energy": "I 82%, Nb 18%"}, {"frequency_cm-1": 78, "symmetry": "Bu (⊥ b)", "relative_intensity": 0, "raman_active": false, "kinetic_energy": "I 81%, Nb 19%"}, {"frequency_cm-1": 86, "symmetry": "Bg", "relative_intensity": null, "raman_active": true, "kinetic_energy": "I 100%"}, {"frequency_cm-1": 93, "symmetry": "Ag", "relative_intensity": null, "raman_active": true, "kinetic_energy": "I 100%"}, {"frequency_cm-1": 124, "symmetry": "Ag", "relative_intensity": null, "raman_active": true, "kinetic_energy": "I 100%"}, {"frequency_cm-1": 126, "symmetry": "Bg", "relative_intensity": null, "raman_active": true, "kinetic_energy": "I 100%"}, {"frequency_cm-1": 129, "symmetry": "Ag", "relative_intensity": null, "raman_active": true, "kinetic_energy": "I 100%"}, {"frequency_cm-1": 145, "symmetry": "Ag", "relative_intensity": null, "raman_active": true, "kinetic_energy": "I 100%"}, {"frequency_cm-1": 153, "symmetry": "Bu (⊥ b)", "relative_intensity": 2, "raman_active": false, "kinetic_energy": "I 63%, Nb 37%", "motion": "stretches Nb–I"}, {"frequency_cm-1": 156, "symmetry": "Au (∥ b)", "relative_intensity": 1, "raman_active": false, "kinetic_energy": "Nb 79%, I 21%", "motion": "stretches Nb–I"}, {"frequency_cm-1": 157, "symmetry": "Bu (⊥ b)", "relative_intensity": 25, "raman_active": false, "kinetic_energy": "Nb 67%, I 33%", "motion": "stretches Nb–I"}, {"frequency_cm-1": 161, "symmetry": "Bu (⊥ b)", "relative_intensity": 100, "raman_active": false, "kinetic_energy": "Nb 80%, I 20%", "motion": "stretches Nb–I"}, {"frequency_cm-1": 197, "symmetry": "Au (∥ b)", "relative_intensity": 55, "raman_active": false, "kinetic_energy": "Nb 68%, I 32%", "motion": "stretches Nb–I"}, {"frequency_cm-1": 197, "symmetry": "Bu (⊥ b)", "relative_intensity": 54, "raman_active": false, "kinetic_energy": "Nb 69%, I 31%", "motion": "stretches Nb–I"}]}}, "structure": {"cell": {"a": 7.213, "b": 12.468, "c": 6.467, "beta": 90.59}, "sites": [["Nb", "2a", 0, 0, 0], ["Nb", "2c", 0, 0, 0.5], ["I", "4i", 0.3247, 0, 0.2477], ["I", "8j", 0.1627, 0.1624, 0.7489]], "relaxed_in": "r²SCAN+rVV10", "starting_structure": "a calculated one from the Materials Project"}, "ground_state": {"method": "r²SCAN+rVV10", "program": "dft", "energy_above_hull_meV_per_atom": 39, "magnetic_order": "antiferromagnetic"}, "notes_on_the_results": {"notes": ["No line or strength counts as a value, since the structure is unstable.", "The Born charges, as means over directions and each element's atoms, are 2.84 for Nb and −0.95 for I. A line's dipole needn't follow from the mean Born charges, since their principal values run from 1.71 to 3.97 for Nb and from −1.58 to −0.18 for I.", "An imaginary frequency means that in r²SCAN+rVV10 the crystal would distort along that vibration. Moving the atoms along the vibration at 99i cm⁻¹ would lower the space group to Cm.", "The remaining notes are on the crystal's structure and ground state.", "In its magnetic order, a distortion strains the crystal by up to 0.3%, which is averaged out in the structure that is given."]}, "run_times": {"this_property": ["r²SCAN+rVV10 finite-difference Γ-point phonons with their ground state (16 atoms, 72 k-points, spin-polarised): 1.9 h on 16 vCPUs (AMD EPYC).", "r²SCAN+rVV10 single point with Berry-phase polarisation, 25 runs (16 atoms, 108 k-points, spin-polarised): 50 s to 5.8 min each on 16 vCPUs, summing to 61 min.", "HSE06 single point (16 atoms, 18 k-points, spin-polarised): 85 s on 16 vCPUs (AMD EPYC).", "HSE06 DFPT permittivity and Born charges with their ground state (16 atoms, 18 k-points, further k-points of its own for the field's response, spin-polarised): 34 min on 32 vCPUs (AMD EPYC).", "Together these used 65 vCPU-hours."]}}